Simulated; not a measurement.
{"what": "The passage of one Ga atom through graphene with a divacancy whose 4 rim atoms are replaced by N.", "series": ["Metals through graphene with a divacancy whose 4 rim atoms are replaced by N (the metal changes)", "Ga through openings in graphene (the opening changes)"], "method": "Plane-wave PAW DFT in our DFT code, with a smooth cutoff about 510 eV, Gaussian smearing of 0.05 eV, a dipole correction and a search for lower electronic states at each minimum and top. Structures, and every value that names no other method, are from r²SCAN+rVV10 on a shifted 2×2 k-mesh, at its own lattice constant. The values of HSE06+rVV10, rev-vdW-DF2, RPBE are single points at those structures, and not their own minima or saddles. HSE06's rVV10 has our DFT code's own fitted damping. RPBE has no dispersion. Each value under energies includes the change that r²SCAN+rVV10 gave on a shifted 4×4 k-mesh. The periodic cell is neutral, with one guest, and the sheet free-standing, with no substrate, metal film or field. Energies are static, with no zero-point or thermal terms, and with collinear spin and no spin–orbit coupling.", "search": "The learned potential PET-MAD-S 1.6 proposed the structures: it dropped the atom on up to ten spots of each face (or of one, where they're alike) and put it at 16 random places in the sheet, all within 2.5 Å of the defect's middle. The minima and tops given here were then relaxed in r²SCAN+rVV10, with every atom free and the cell fixed, the tops by a climbing elastic band. The atom was also dropped into the widest channel in r²SCAN+rVV10 itself. The path is the lowest over all those hops, which may be joined through copies by symmetry. Hops that looked far lower than the highest weren't climbed. No path was tried on which the atom stays behind in place of one of the sheet's, so a lower route may exist.", "lab_check": "The barriers are unchecked, as we found no measured one for a metal's passage through a known opening. Against related measurements, mostly on supported sheets or bulk crystals, r²SCAN+rVV10 missed two of our marks. Taking a top under the free atom's energy plus 0.3 eV as passable, it gave 4 of 5 reported outcomes (3 of them inferred with DFT's help), but not the only one that was blocked, Au at bilayer silica. For K on graphene it gave a binding 46% (0.46 eV) stronger, and a height just over 7% lower, than those on graphite, against marks of 25% and 7%. It met our marks on 6 bond lengths in graphene's holes (1.2% off on average; 4 are EXAFS fits of N-doped carbon powders) and on adatoms' sites and magnetism (5 of 6 right, but not Co's site).", "known_errors": "The search can miss a lower path or minimum. A second one, with other random starts and twice the effort, moved 5 of 58 random cases' barriers by over 0.1 eV: one down by 0.4 eV (53%), and four up by 8 to 14%. Another learned potential led DFT to a barrier over 0.1 eV lower in 2 of 27 (by 4 to 5%), and to such a deeper minimum in 1 of 28 (by 7% of its binding). Cells about twice as large moved 10 barriers by 0.05 eV on average (1.5% of their mean, but 45% of the smallest), and their binding energies by up to 7%, though the cases that depend most on the k-mesh weren't among them. In 4 cases VASP, on the same structures, differed by up to 0.02 eV in the barrier (at most 8%) and up to 0.13 eV in the binding energy (29% of that one).", "definitions": "A minimum counts if the guest has pulled none of the sheet's atoms from its place and lies within 3.3 Å of the defect's axis, or else only where no other was found. A landing is the lowest such one that an atom dropped from that side relaxed into, which can lie within the sheet, or at which the proposed paths stopped at over 0.5 Å from the middle on that side, if the way from there has the same top. A barrier is the path's top over that landing, so it leaves out the energy to get away again afterwards. The binding energy is the free atom's and the empty sheet's, less that of the deepest minimum that counts, which needn't lie on the path. A height is over the sheet's middle plane, as that lies about the atom. The solid metal is α-Ga.", "empty_sheet": {"cell": "C66N4", "unstrained_lattice_constant_A": 2.455, "faces_are_alike": true, "widest_straight_channel_radius_to_the_nuclei_A": 1.92, "buckling_A": 0.3, "cell_moment_muB": {"r²SCAN+rVV10": 0.0, "HSE06+rVV10": 0.0, "rev-vdW-DF2": 0.0, "RPBE": 0.0}, "work_function_of_the_upper_face_eV": 4.51, "about": "This is the lowest form that was found from starts near the plain cut. One whose atoms have hopped to other sites could be lower.", "largest_move_as_the_opening_relaxed_A": 0.17}, "free_atom_moment_muB": {"r²SCAN+rVV10": 1.0, "HSE06+rVV10": 1.0, "rev-vdW-DF2": 1.0, "RPBE": 1.0}, "outcome": "From above the atom relaxes as far as it does from below, so no barrier was found on the way in. What holds it back is the depth of its minimum. In r²SCAN+rVV10 the opening holds the atom 4.4 eV more tightly than the perfect sheet does, so getting away costs more than passing.", "energies": {"barrier_from_above_eV": {"r²SCAN+rVV10": 0.0}, "binding_energy_eV": {"r²SCAN+rVV10": 5.36, "HSE06+rVV10": 5.33, "rev-vdW-DF2": 4.79, "RPBE": 3.89}, "deepest_minimum_over_the_solid_metal_eV": {"r²SCAN+rVV10": -2.33}, "deepest_minimum_over_an_adatom_on_the_perfect_sheet_eV": {"r²SCAN+rVV10": -4.37, "HSE06+rVV10": -4.33, "rev-vdW-DF2": -3.77, "RPBE": -3.41}}, "agreement": {"binding_energy": "The 4 functionals span 1.47 eV (27% of r²SCAN+rVV10's value), and agree on the sign."}, "landing_from_above": {"height_A": -0.01, "nearest_neighbours_A": {"N": [1.91, 1.91, 1.91, 1.91]}, "guest_hirshfeld_moment_muB": 0.0, "guest_bader_charge_e": 1.72, "largest_move_of_a_sheet_atom_A": 0.18, "cell_moment_muB": {"r²SCAN+rVV10": 0.0, "HSE06+rVV10": 0.0, "rev-vdW-DF2": 0.0, "RPBE": 0.0}, "work_function_of_the_upper_face_eV": 3.6}, "structures": {"about": "Cartesian positions in Å, from r²SCAN+rVV10, of the guest and of 24 of the sheet's atoms about its way.", "cell": [[14.728, 0.0, 0.0], [-7.364, 12.755, 0.0], [0.0, 0.0, 14.0]], "empty": ["C -1.75 2.47 -0.07", "N -0.57 1.83 -0.15", "C -1.82 3.90 -0.04", "C 1.82 -3.90 0.04", "N 0.57 -1.83 0.15", "C 1.75 -2.47 0.06", "N 1.87 0.43 -0.15", "C 3.02 -0.27 -0.07", "C 0.58 2.49 -0.12", "C 1.87 1.75 -0.12", "C -0.60 4.62 -0.04", "C 0.62 3.91 -0.06", "C 2.99 -1.72 0.00", "C 4.29 0.38 -0.04", "C 3.08 2.50 -0.06", "C 4.30 1.79 -0.04", "C -4.29 -0.38 0.04", "C -3.08 -2.50 0.06", "C -3.02 0.27 0.06", "N -1.87 -0.43 0.15", "C -2.99 1.72 0.00", "C -0.62 -3.91 0.06", "C -1.87 -1.75 0.12", "C -0.58 -2.49 0.12"], "landing_from_above": ["Ga 0.00 0.00 -0.02", "C -1.75 2.46 0.00", "N -0.50 1.84 0.00", "C -1.80 3.89 0.01", "C 1.80 -3.89 -0.01", "N 0.50 -1.84 -0.02", "C 1.75 -2.46 -0.01", "N 1.85 0.48 0.00", "C 3.00 -0.28 -0.01", "C 0.66 2.56 0.02", "C 1.89 1.85 0.01", "C -0.60 4.64 0.02", "C 0.64 3.95 0.03", "C 2.97 -1.71 -0.01", "C 4.27 0.38 -0.01", "C 3.10 2.53 0.02", "C 4.31 1.80 0.00", "C -4.27 -0.38 -0.02", "C -3.10 -2.53 -0.01", "C -3.00 0.28 -0.02", "N -1.85 -0.48 -0.02", "C -2.97 1.71 -0.02", "C -0.64 -3.95 0.00", "C -1.89 -1.85 -0.02", "C -0.66 -2.56 -0.01"]}, "run_times": ["relaxation with r²SCAN+rVV10 in our DFT code (2 atoms): 4 s on 8 vCPUs (AMD EPYC).", "starting structures, relaxed by the learned potential PET-MAD-S 1.6 (70 atoms): 80 s on 4 vCPUs (AMD EPYC).", "r²SCAN+rVV10 relaxations in our DFT code, with searches for lower electronic states, 8 runs (70 to 71 atoms): 107 to 852 s each on 16 vCPUs (AMD EPYC, Intel Xeon).", "a search for resting places and paths, by the learned potential PET-MAD-S 1.6 (71 atoms): 124 s on 8 vCPUs (AMD EPYC).", "single points in our DFT code, with searches for lower electronic states, by r²SCAN+rVV10, rev-vdW-DF2, RPBE, 3 runs (1 to 71 atoms): 297 to 496 s each on 16 vCPUs (AMD EPYC, Intel Xeon).", "HSE06+rVV10 single point in our DFT code, started from r²SCAN+rVV10's, with searches for lower electronic states, 3 runs (1 to 71 atoms): 24 to 43 s each on one H200.", "r²SCAN+rVV10 relaxation of the solid metal in our DFT code (4 atoms): 29 s on 8 vCPUs (Intel Xeon)."]}